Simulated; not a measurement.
{"material": "amorphous Zr₆₅Ti₃₅ oxide", "family": "amorphous high-κ oxides", "design": {"base": "Ti", "second": "Zr", "second_percent": 65, "third": null, "third_percent": 0, "fourth": null, "fourth_percent": 0, "nitrogen": 0}, "nominal_atomic_percent": {"O": 66.67, "Ti": 11.67, "Zr": 21.67}, "method": "One cell of this glass, which learned potentials quenched from the melt and DFT then relaxed. One cell's values scatter about the glass's. Springs kept the hot anions from pairing. So fast a quench leaves more disorder than a real glass has, and the composition may really crystallise or unmix. VASP then calculated the cells in r²SCAN+rVV10 at one k-point, without spin. A cell counts as relaxed if no force is over 0.15 eV/Å. A learned potential proposes how the ions follow a strain or a field, and directions in which it slides are pinned. That can leave one cell's modulus a fifth too high. The moduli are Voigt's averages, an upper bound. Neighbours are counted within 1.32 times the cation's usual distance to its three nearest anions, and their means are over the cations. The mean bond length averages each kind of bond's median. The formation energy is from the elements' crystals and molecules, whose runs had their own cutoff and k-meshes, with no correction. The electrons' responses are plain r²SCAN's. The spectrum is of independent electrons on a finer mesh, with the empty bands raised by HSE06's shift. Tauc's line is fitted where α is 30,000 to 200,000 per cm, and no gap is given where it ends well below the cells' lowest transitions. The index is at 633 nm, from ε∞ in a finite field, with that spectrum's dispersion.", "check_against_measurements": {"summary": "Against measurements on dense films and bulk glasses of oxides and oxynitrides, this method's mean error, and its root-mean-square error in a change, were: density 1% low and 5% (45 cases); Young's modulus 18% low and 21% (29 cases); index 1% high and 3% (34 cases); dielectric constant κ 3% low and 37% (76 cases); Tauc gap 13% low and 23% (31 cases, and 1 with no value). Over amorphous materials of all sorts, they were 1% high and 2% for 50 bond lengths, and 1% high and 13% for 53 coordination numbers. No formation energy or thermal conductivity was compared.", "properties": {"density": {"bar": "met", "least_change_taken_as_resolved": "12%"}, "Young's modulus": {"bar": "missed, with an error in a change of 21% (23% among films), against a bar of 11% and 64% for predicting no change", "least_change_taken_as_resolved": "26%"}, "refractive index": {"bar": "missed, with an error in a change of 4.1% among films, against a bar of 3.5% and 19% for predicting no change", "least_change_taken_as_resolved": "7%"}, "dielectric constant κ": {"bar": "missed, with an error in a change of 37% (45% among films), against a bar of 15% and 90% for predicting no change", "least_change_taken_as_resolved": "57%"}, "Tauc gap": {"bar": "missed, with an error in a change of 23%, against a bar of 9% and 39% for predicting no change", "least_change_taken_as_resolved": "26%"}, "mean bond length": {"bar": "missed, with an error in a change of 2.7% among films, against a bar of 2% and 22% for predicting no change", "least_change_taken_as_resolved": "4%"}, "mean coordination number": {"bar": "missed, with an error in a change of 13% (15% among films), against a bar of 10% and 69% for predicting no change", "least_change_taken_as_resolved": "17%"}}}, "known_limit": "In the comparison with measurements, five of nine films with much La or Zr had a calculated κ of 1.6 to 1.8 times the measured one, though two of LaLuO₃ had a third too little. So a rise in κ that comes from adding either may not be real.", "atoms_in_the_cell": {"O": 68, "Ti": 12, "Zr": 22}, "density_g_per_cm3": 5.048, "youngs_modulus_gpa": 140.907, "mean_coordination": 6.412, "mean_bond_length_angstrom": 2.079, "formation_energy_ev_per_atom": -3.53, "static_dielectric_constant": 25.816, "refractive_index": 2.289, "tauc_gap_ev": 4.309, "bulk_modulus_gpa": 128.955, "shear_modulus_gpa": 53.459, "electronic_dielectric_constant": 5.008, "hse06_gap_between_levels_at_gamma_ev": 4.207, "failures": [], "structure_from_the_learned_potential": {"cubic_cell_side_angstrom": 10.684, "positions_angstrom": {"O": [[6.07, 1.725, 0.157], [10.335, 8.372, 1.422], [2.23, 3.25, 9.008], [3.546, 5.563, 9.89], [10.19, 6.864, 7.032], [8.922, 5.034, 8.324], [9.17, 6.997, 10.053], [1.554, 5.778, 8.155], [2.681, 5.404, 4.55], [7.975, 6.107, 5.503], [5.091, 9.09, 1.048], [5.779, 4.154, 0.923], [4.97, 2.834, 8.499], [10.285, 2.036, 2.656], [7.207, 4.81, 3.106], [7.47, 7.432, 2.375], [3.735, 6.154, 6.88], [1.103, 6.619, 0.2], [4.841, 6.544, 1.691], [10.641, 4.415, 1.797], [0.699, 2.282, 0.019], [6.641, 7.123, 10.668], [9.286, 1.017, 9.172], [10.672, 10.436, 2.749], [2.152, 7.874, 4.573], [3.528, 0.813, 0.99], [4.65, 0.954, 3.32], [4.87, 3.6, 3.592], [0.528, 0.138, 7.642], [9.843, 8.585, 4.895], [2.404, 5.258, 2.089], [0.142, 1.278, 5.485], [7.531, 2.865, 8.971], [7.128, 2.113, 2.859], [1.139, 10.452, 0.097], [4.799, 9.696, 6.369], [5.064, 3.872, 6.258], [0.496, 8.347, 9.189], [2.341, 8.346, 1.989], [8.798, 9.48, 7.324], [6.107, 5.155, 9.015], [9.573, 3.993, 4.218], [7.475, 7.43, 7.846], [2.899, 8.641, 10.095], [3.306, 3.128, 0.644], [6.876, 9.832, 9.669], [4.403, 8.815, 3.861], [2.761, 0.806, 8.782], [5.684, 1.564, 5.566], [2.885, 0.815, 5.982], [5.272, 6.425, 4.347], [8.185, 0.735, 5.174], [2.348, 8.683, 6.831], [0.137, 6.547, 3.149], [8.257, 5.069, 0.889], [6.823, 9.911, 3.014], [0.577, 5.051, 5.65], [8.345, 10.59, 0.76], [7.098, 8.679, 5.678], [10.283, 2.791, 7.501], [8.822, 2.412, 0.533], [0.006, 4.789, 10.0], [5.071, 8.185, 8.619], [7.597, 3.495, 6.211], [2.013, 2.634, 3.788], [7.033, 0.778, 7.737], [2.176, 10.355, 3.803], [2.658, 3.392, 6.465]], "Ti": [[3.277, 9.654, 5.482], [8.861, 7.969, 6.251], [6.05, 3.495, 9.843], [1.195, 8.515, 0.368], [6.803, 0.826, 4.082], [6.327, 2.457, 7.065], [0.798, 1.153, 3.863], [6.57, 5.765, 1.608], [7.654, 6.294, 9.152], [7.549, 0.879, 9.876], [0.022, 6.464, 8.872], [2.415, 1.667, 10.4]], "Zr": [[6.309, 4.816, 4.911], [8.734, 3.457, 2.382], [4.492, 7.395, 10.285], [0.537, 8.568, 3.421], [9.954, 6.267, 1.204], [3.679, 4.541, 7.968], [9.588, 3.21, 9.411], [3.4, 6.673, 3.196], [6.406, 9.284, 7.648], [3.682, 10.012, 2.296], [3.835, 2.529, 4.985], [4.922, 2.403, 1.813], [1.939, 6.534, 6.204], [0.936, 4.564, 3.64], [1.95, 4.648, 0.172], [7.077, 9.014, 0.984], [1.594, 1.933, 7.343], [1.906, 9.624, 8.504], [6.362, 8.147, 3.995], [10.172, 0.769, 0.996], [9.308, 0.68, 6.961], [9.364, 4.761, 6.195]]}}, "structure_relaxed_by_dft": {"cubic_cell_side_angstrom": 10.647, "positions_angstrom": {"O": [[6.043, 1.684, 0.147], [10.255, 8.42, 1.436], [2.243, 3.258, 9.003], [3.477, 5.588, 9.914], [10.107, 6.802, 7.049], [8.785, 4.973, 8.291], [9.091, 6.974, 10.001], [1.59, 5.839, 8.14], [2.687, 5.387, 4.546], [7.956, 6.074, 5.456], [5.115, 9.041, 1.026], [5.752, 4.105, 0.913], [4.912, 2.764, 8.459], [10.298, 2.078, 2.634], [7.208, 4.795, 3.056], [7.603, 7.337, 2.292], [3.779, 6.146, 6.85], [0.974, 6.601, 0.246], [4.859, 6.52, 1.704], [10.561, 4.485, 1.752], [0.708, 2.319, 0.058], [6.592, 7.06, 10.607], [9.256, 1.024, 9.129], [10.614, 10.434, 2.784], [2.183, 7.871, 4.568], [3.507, 0.812, 1.001], [4.689, 0.888, 3.294], [4.872, 3.567, 3.578], [0.539, 0.146, 7.61], [9.862, 8.587, 4.949], [2.373, 5.274, 2.098], [0.152, 1.313, 5.471], [7.459, 2.842, 8.924], [7.121, 2.087, 2.864], [1.117, 10.434, 0.092], [4.791, 9.688, 6.316], [5.079, 3.856, 6.252], [0.486, 8.337, 9.171], [2.316, 8.303, 1.992], [8.757, 9.428, 7.33], [5.954, 5.111, 8.963], [9.537, 3.99, 4.199], [7.391, 7.369, 7.794], [2.864, 8.624, 10.108], [3.309, 3.142, 0.66], [6.891, 9.757, 9.627], [4.447, 8.744, 3.82], [2.752, 0.82, 8.763], [5.672, 1.55, 5.527], [2.874, 0.84, 5.951], [5.283, 6.37, 4.333], [8.161, 0.683, 5.158], [2.348, 8.671, 6.815], [0.099, 6.57, 3.177], [8.201, 5.005, 0.783], [6.861, 9.817, 2.971], [0.595, 5.036, 5.647], [8.323, 10.568, 0.754], [7.07, 8.646, 5.634], [10.238, 2.809, 7.472], [8.779, 2.391, 0.527], [0.042, 4.751, 9.837], [4.998, 8.21, 8.593], [7.593, 3.438, 6.166], [2.027, 2.663, 3.777], [7.0, 0.749, 7.716], [2.185, 10.326, 3.777], [2.665, 3.425, 6.473]], "Ti": [[3.268, 9.621, 5.447], [8.828, 7.936, 6.256], [5.976, 3.421, 9.797], [1.164, 8.482, 0.376], [6.78, 0.772, 4.058], [6.307, 2.432, 7.031], [0.823, 1.177, 3.856], [6.544, 5.694, 1.542], [7.572, 6.224, 9.091], [7.522, 0.856, 9.825], [0.027, 6.467, 8.868], [2.412, 1.694, 10.38]], "Zr": [[6.321, 4.762, 4.882], [8.705, 3.438, 2.353], [4.467, 7.383, 10.26], [0.544, 8.576, 3.437], [9.777, 6.352, 1.288], [3.707, 4.58, 8.004], [9.511, 3.22, 9.387], [3.419, 6.658, 3.204], [6.369, 9.25, 7.605], [3.705, 9.942, 2.269], [3.817, 2.544, 5.001], [4.898, 2.372, 1.82], [1.969, 6.522, 6.196], [0.93, 4.582, 3.621], [1.871, 4.626, 0.212], [7.12, 8.959, 0.944], [1.596, 1.97, 7.336], [1.916, 9.607, 8.496], [6.419, 8.045, 3.943], [10.151, 0.768, 0.997], [9.295, 0.67, 6.929], [9.351, 4.71, 6.178]]}}, "run_times": ["melt and quench on the learned potential PET-MAD-S 1.6 (with VASP's single points, to correct its pressure), 6 runs (99 to 102 atoms): 5,709 to 8,963 s each on 4 vCPUs (AMD EPYC, Intel Xeon).", "r²SCAN+rVV10 relaxation in VASP, 6 runs (99 to 102 atoms): 430 to 715 s each on 16 vCPUs (AMD EPYC, Intel Xeon).", "r²SCAN response to a field in VASP, 4 runs (99 to 102 atoms): 1,549 to 2,979 s each on 16 vCPUs (AMD EPYC).", "r²SCAN+rVV10 force constants in VASP, 4 runs (99 to 102 atoms): 610 to 964 s each on 16 vCPUs (AMD EPYC, Intel Xeon).", "r²SCAN+rVV10 elastic constants in VASP, 6 runs (99 to 102 atoms): 817 to 1,418 s each on 16 vCPUs (AMD EPYC, Intel Xeon).", "HSE06 levels in VASP, 4 runs (99 to 102 atoms): 257 to 445 s each on 16 vCPUs (AMD EPYC, Intel Xeon).", "r²SCAN optical spectrum in VASP, 4 runs (99 to 102 atoms): 790 to 1,382 s each on 16 vCPUs (AMD EPYC)."]}